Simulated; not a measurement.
{"formula": "Pr2CoTiO6", "space_group": "P2_1/c", "property": "relaxed structure and formation energy", "method": {"name": "r²SCAN+U (U = 2.3 eV on Co and 1.4 eV on Ti)", "program": "our DFT code", "known_error": "On oxides and halides with a U in our tests, it missed measured formation enthalpies by 0.03 eV per atom and volumes by 1% on average. Its competing phases and elements may have used any of our builds. Put on one zero, their energies agreed within 0.13 meV per atom in nine of ten, but about one magnetic run in fifty ended in another state."}, "notes": ["A learned potential took the relaxation's first steps, and DFT finished it. No distortion of lower symmetry was looked for, except any that an order of spins or orbitals brings, so the crystal may be unstable against one.", "The hull is built from a list of measured and predicted phases of these elements, in the same method. Most of those were relaxed by a learned potential and then loosely by DFT, which in a few left the potential's cell as it was.", "The energies of the metals with a U, and of O₂, F₂ and Cl₂, each have a shift that is fitted to measured formation enthalpies.", "A label such as O1 counts that element's sites, in the structure's order.", "The formation energy is relative to double hcp Pr, Co's fitted energy, Ti's fitted energy and O₂'s fitted energy.", "Our list of phases has no other structure of this formula, so none was compared.", "Pr is calculated as trivalent, with its 4f electrons held in the core, so their moment and levels are left out. Its PAW file is pslibrary's, regenerated with an added f projector that was set by agreement with VASP.", "Holding 4f in the core leaves false steps in formation energy from one lanthanide to the next. In our tests against measurement, and relative to La₂O₃, the sesquioxides in plain r²SCAN are bound too weakly by 0.4 eV for each Pr, 0.25 for Nd and 0.1 for Sm, and too strongly by up to 0.1 for Tb to Er and 0.2 for Tm. Gd's and Lu's, with 4f in the valence, are 0.15 and 0.2 too weak on that scale. The steps are smaller in alloys. The energy above the hull mostly cancels these steps. A frozen 4f shell overstates the lanthanides' contraction. In our r²SCAN tests against measured cells, insulators' volumes were typically 2% too large with Pr or Nd and 1 to 2% too small with Dy to Tm, against 0.5% too large with Y, La or Lu. Pr's filled 4f level can really lie above the anions' bands, and narrow the gap greatly. Pr₂O₃'s measured optical gap is 3.9 eV (quoted by Boust et al., arXiv:2110.00400), while in our test HSE06 gave 5.3 with Pr's 4f shell frozen.", "Its gap is called direct or indirect in the zone of the magnetic cell, which is twice as large as the crystal's primitive cell and folds its bands.", "In our tests on oxides, the gap in r²SCAN with a U missed measured ones by 0.5 eV on average, and was about as often too wide as too narrow.", "r²SCAN+U can choose the wrong magnetic order, or give one to a crystal that really has none."], "caution": "Some of these results are doubtful; see the notes after them.", "values": {"formation_energy_eV_per_atom": -3.184, "energy_above_hull_meV_per_atom": 0, "band_gap_eV": 2.93, "gap_is_direct": false, "least_direct_gap_eV": 3.0, "density_g_per_cm3": 6.58, "volume_Å3_per_atom": 12.23, "magnetic_order_without_4f_moments": "antiferromagnetic", "kind_of_order_is_decided_in_this_method": true, "net_moment_without_4f_moments_μB_per_formula_unit": 0.0, "dimensions_of_bonding": 3, "is_polar": false, "nearest_neighbours_Å": {"Ti–O": 1.96, "Co–O": 2.09, "Pr–O": 2.38}, "neighbours": {"Pr": "8 O at 2.38 to 2.77 Å [1 more O at 3.20 Å]", "Co": "6 O (2 at 2.09 and 4 at 2.11 Å) [CoO₆ octahedron]", "Ti": "6 O (4 at 1.96 and 2 at 1.97 Å) [TiO₆ octahedron]", "O1": "1 Ti at 1.96 Å, 1 Co at 2.11 Å (Ti–O–Co 152°) and 3 Pr (1 at 2.42, 1 at 2.62 and 1 at 2.75 Å)", "O2": "1 Ti at 1.97 Å, 1 Co at 2.11 Å (Ti–O–Co 151°) and 3 Pr (1 at 2.42, 1 at 2.60 and 1 at 2.77 Å)", "O3": "1 Ti at 1.96 Å, 1 Co at 2.09 Å (Ti–O–Co 151°) and 2 Pr at 2.38 and 2.46 Å"}, "shortest_distances_of_other_pairs_Å": {"Pr–Co": 3.2, "Pr–Ti": 3.21, "Pr–Pr": 3.86, "Co–Ti": 3.92}, "lowest_mixture_of_other_formulas": [{"formula": "Pr2TiO5", "space_group": "Pnma", "share_of_atoms": 0.8, "formation_energy_eV_per_atom": -3.63, "structure_is_from": "the Materials Project"}, {"formula": "CoO", "space_group": "P6_3mc", "share_of_atoms": 0.2, "formation_energy_eV_per_atom": -1.233, "structure_is_from": "the Materials Project"}], "energy_above_that_mixture_meV_per_atom": -33}, "structure": {"cell": {"a": 5.504, "b": 5.671, "c": 9.573, "beta": 125.03}, "sites": [["Pr", "4e", 0.2369, 0.0529, 0.7493], ["Co", "2a", 0, 0, 0], ["Ti", "2d", 0.5, 0, 0.5], ["O", "4e", 0.1707, 0.1983, 0.4555], ["O", "4e", 0.2554, 0.7163, 0.4516], ["O", "4e", 0.3459, 0.0251, 0.2583]], "relaxed_in": "r²SCAN+U (U = 2.3 eV on Co and 1.4 eV on Ti)", "before_relaxation": {"source": "a calculated one from the Open Quantum Materials Database", "space_group": "P2_1/c", "cell": {"a": 5.479, "b": 5.645, "c": 9.526, "beta": 124.96}, "sites": [["Pr", "4e", 0.2362, 0.0548, 0.7491], ["Co", "2a", 0, 0, 0], ["Ti", "2d", 0.5, 0, 0.5], ["O", "4e", 0.1658, 0.1993, 0.4544], ["O", "4e", 0.2562, 0.7137, 0.4516], ["O", "4e", 0.3461, 0.024, 0.2567]]}}, "notes_on_the_results": {"notes": ["Through its 8 O, Pr shares faces with 1 Co and 1 Ti, edges with 4 Pr, 2 Co and 2 Ti, and corners with 6 Pr, 1 Co and 1 Ti. Through its 6 O, Co shares faces with 2 Pr, edges with 4 Pr, and corners with 2 Pr and 6 Ti. Through its 6 O, Ti shares faces with 2 Pr, edges with 4 Pr, and corners with 2 Pr and 6 Co.", "The CoO in the mixture lies 4 meV per atom below its usual form, which is in space group Fm-3m (COD 1533087).", "Occupations of the d shells' natural orbitals, out of 1 for each spin, with U = 2.3 eV on Co and 1.4 eV on Ti: Co, majority 1.00, 0.99 × 4 and minority 0.99, 0.98, 0.13, 0.12, 0.04; Ti, 0.30 × 2, 0.18, 0.17, 0.16 in both spins.", "The electrons with a U may settle in several states, and this is the lowest that a search found in this cell."]}, "run_times": {"relaxation_and_ground_state": ["The learned potential PET-OMat, first guess at the structure, which DFT may not use (20 atoms): 7 s on 4 vCPUs (Intel Xeon).", "Our DFT code, r²SCAN+U single point, 11 runs: from 9 s (20 atoms, 36 k-points, light settings) to 1.8 min (40 atoms, 80 k-points, spin-polarised) on 4 vCPUs, summing to 9.2 min.", "Our DFT code, r²SCAN+U single point, 7 runs (spin-polarised, light settings): from 12 s (20 atoms, 36 k-points) to 30 s (40 atoms, 16 k-points) on 16 vCPUs (AMD EPYC), summing to 2.7 min.", "Our DFT code, r²SCAN+U search for the lowest filling of the orbitals, 2 runs (spin-polarised, light settings): 56 s (40 atoms, 9 k-points) and 5.6 min (20 atoms, 12 k-points) on 4 vCPUs (Intel Xeon).", "Our DFT code, r²SCAN+U relaxation (20 atoms, 36 k-points, spin-polarised, 5 steps): 34 s on 4 vCPUs (Intel Xeon 6975P-C).", "Our DFT code, r²SCAN+U single point with band energies, 3 runs (40 atoms, 80 k-points, spin-polarised): from 30 s (bands at 10 k-points) to 55 s (bands at 63 k-points) on 16 vCPUs (AMD EPYC), summing to 2.3 min.", "Together these used 2.4 vCPU-hours."]}}